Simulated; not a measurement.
{"formula": "Au2O3", "space_group": "Fdd2", "property": "infrared spectrum", "method": {"name": "r²SCAN, from the harmonic vibrations at Γ and the Born charges", "program": "dft", "known_error": "In our tests of r²SCAN on 200 measured infrared and Raman lines of 41 crystals, half of the frequencies were within 1.6% and nine in ten within 7%, soft ones worst, but no intensity was compared with a measurement."}, "notes": ["By symmetry, the optical modes are 7A2, seen in Raman spectra alone; and 6A1 + 7B1 + 7B2, seen in both Raman and infrared spectra.", "Only a few kinds of bond are examined in naming a mode's motion, so it may also stretch others.", "The lines are at their harmonic, transverse frequencies. Stability away from Γ wasn't calculated. Intensities are areas, averaged over directions and for a mole of the formula as it's written. A relative one has the largest as 100, and is null where symmetry forbids the line. Brackets give the direction of the field that is absorbed. Only the main shares of the kinetic energy are given.", "The values leave out spin–orbit coupling.", "The remaining notes are on the crystal's structure and ground state.", "In our tests on compounds of Rh, Ir, Pd, Pt or Au with oxygen or a halogen, the gap in r²SCAN was typically 30 to 50% narrower than HSE06's, which may itself be too wide."], "structure": {"cell": {"a": 10.539, "b": 12.871, "c": 3.907}, "sites": [["Au", "16b", 0.1168, 0.2045, 0], ["O", "8a", 0, 0, 0.0648], ["O", "16b", 0.0188, 0.3321, 0.1348]], "relaxed_in": "r²SCAN", "starting_structure": "a measured one from the Crystallography Open Database"}, "values": {"infrared_active_lines": 20, "strongest_line_cm-1": 618, "its_intensity_km_per_mol": 547, "total_intensity_km_per_mol": 1434, "highest_polar_longitudinal_frequency_cm-1": 657, "lines": [{"frequency_cm-1": 91, "symmetry": "A2", "relative_intensity": null, "raman_active": true, "kinetic_energy": "Au 95%"}, {"frequency_cm-1": 117, "symmetry": "B2 (∥ b)", "relative_intensity": 0, "raman_active": true, "kinetic_energy": "Au 98%"}, {"frequency_cm-1": 120, "symmetry": "B1 (∥ a)", "relative_intensity": 0, "raman_active": true, "kinetic_energy": "Au 95%"}, {"frequency_cm-1": 137, "symmetry": "B2 (∥ b)", "relative_intensity": 0, "raman_active": true, "kinetic_energy": "Au 93%"}, {"frequency_cm-1": 143, "symmetry": "A1 (∥ c)", "relative_intensity": 0, "raman_active": true, "kinetic_energy": "Au 97%"}, {"frequency_cm-1": 170, "symmetry": "A1 (∥ c)", "relative_intensity": 0, "raman_active": true, "kinetic_energy": "Au 95%"}, {"frequency_cm-1": 178, "symmetry": "B1 (∥ a)", "relative_intensity": 0, "raman_active": true, "kinetic_energy": "Au 78%, O 22%"}, {"frequency_cm-1": 193, "symmetry": "A2", "relative_intensity": null, "raman_active": true, "kinetic_energy": "Au 95%"}, {"frequency_cm-1": 206, "symmetry": "A2", "relative_intensity": null, "raman_active": true, "kinetic_energy": "Au 90%"}, {"frequency_cm-1": 279, "symmetry": "B2 (∥ b)", "relative_intensity": 2, "raman_active": true, "kinetic_energy": "O 97%"}, {"frequency_cm-1": 297, "symmetry": "B1 (∥ a)", "relative_intensity": 3, "raman_active": true, "kinetic_energy": "O 88%"}, {"frequency_cm-1": 330, "symmetry": "A2", "relative_intensity": null, "raman_active": true, "kinetic_energy": "O 92%"}, {"frequency_cm-1": 360, "symmetry": "B1 (∥ a)", "relative_intensity": 0, "raman_active": true, "kinetic_energy": "O 89%"}, {"frequency_cm-1": 387, "symmetry": "A1 (∥ c)", "relative_intensity": 1, "raman_active": true, "kinetic_energy": "O 97%"}, {"frequency_cm-1": 404, "symmetry": "B2 (∥ b)", "relative_intensity": 0, "raman_active": true, "kinetic_energy": "O 100%"}, {"frequency_cm-1": 535, "symmetry": "B2 (∥ b)", "relative_intensity": 5, "raman_active": true, "kinetic_energy": "O 98%", "motion": "stretches Au–O"}, {"frequency_cm-1": 536, "symmetry": "A1 (∥ c)", "relative_intensity": 5, "raman_active": true, "kinetic_energy": "O 98%", "motion": "stretches Au–O"}, {"frequency_cm-1": 555, "symmetry": "A2", "relative_intensity": null, "raman_active": true, "kinetic_energy": "O 92%", "motion": "stretches Au–O"}, {"frequency_cm-1": 560, "symmetry": "B1 (∥ a)", "relative_intensity": 38, "raman_active": true, "kinetic_energy": "O 97%", "motion": "stretches Au–O"}, {"frequency_cm-1": 562, "symmetry": "A1 (∥ c)", "relative_intensity": 8, "raman_active": true, "kinetic_energy": "O 92%", "motion": "stretches Au–O"}, {"frequency_cm-1": 587, "symmetry": "A2", "relative_intensity": null, "raman_active": true, "kinetic_energy": "O 96%", "motion": "stretches Au–O"}, {"frequency_cm-1": 605, "symmetry": "B1 (∥ a)", "relative_intensity": 14, "raman_active": true, "kinetic_energy": "O 97%", "motion": "stretches Au–O"}, {"frequency_cm-1": 606, "symmetry": "B2 (∥ b)", "relative_intensity": 0, "raman_active": true, "kinetic_energy": "O 94%", "motion": "stretches Au–O"}, {"frequency_cm-1": 612, "symmetry": "A1 (∥ c)", "relative_intensity": 22, "raman_active": true, "kinetic_energy": "O 93%", "motion": "stretches Au–O"}, {"frequency_cm-1": 614, "symmetry": "A2", "relative_intensity": null, "raman_active": true, "kinetic_energy": "O 99%", "motion": "stretches Au–O"}, {"frequency_cm-1": 615, "symmetry": "B1 (∥ a)", "relative_intensity": 62, "raman_active": true, "kinetic_energy": "O 92%", "motion": "stretches Au–O"}, {"frequency_cm-1": 618, "symmetry": "B2 (∥ b)", "relative_intensity": 100, "raman_active": true, "kinetic_energy": "O 91%", "motion": "stretches Au–O"}]}, "ground_state": {"method": "r²SCAN", "program": "dft", "energy_above_hull_meV_per_atom": 0, "magnetic_order": "none"}, "notes_on_the_results": {"notes": ["The Born charges, as means over directions and each element's atoms, are 2.04 for Au and −1.36 for O. A line's dipole needn't follow from the mean Born charges, since their principal values run from 0.45 to 3.23 for Au and from −2.09 to −0.41 for O."]}, "run_times": {"this_property": ["r²SCAN DFPT Γ-point phonons, permittivity and Born charges with their ground state (10 atoms, 160 k-points, further k-points of its own for the field's response): 37 s on 16 vCPUs (AMD EPYC)."]}}